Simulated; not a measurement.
{"formula": "SrV10O15", "space_group": "Cmce", "property": "a calculation that gave no result", "of": {"calculation": "the dielectric response"}, "method": {"name": "the dielectric response, for the crystal as relaxed in r²SCAN+U (U = 1 eV on V)", "program": "dft"}, "notes": ["Perturbation theory here doesn't take r²SCAN+U with spin. So this calculation moves atoms for the vibrations and the Born charges, and takes the electronic permittivity from HSE06, or failing that from PBEsol. It also repeats the whole in PBEsol, for comparison.", "The remaining notes are on the crystal's structure and ground state.", "In our tests on oxides, the gap in r²SCAN with a U missed measured ones by 0.5 eV on average, and was about as often too wide as too narrow.", "r²SCAN+U can choose the wrong magnetic order, or give one to a crystal that really has none."], "caution": "The crystal's structure or ground state is in some doubt; see the notes after the results.", "structure": {"cell": {"a": 11.558, "b": 10.162, "c": 9.466}, "sites": [["Sr", "4a", 0, 0, 0], ["V", "8f", 0, 0.1785, 0.3693], ["V", "16g", 0.1246, 0.0853, 0.6432], ["V", "16g", 0.2444, 0.1661, 0.1179], ["O", "4b", 0.5, 0, 0], ["O", "8d", 0.2588, 0, 0], ["O", "8e", 0.25, 0.3226, 0.25], ["O", "8f", 0, 0.1523, 0.7609], ["O", "16g", 0.122, 0.2612, 0.0048], ["O", "16g", 0.1252, 0.0875, 0.2561]], "relaxed_in": "r²SCAN+U (U = 1 eV on V)", "starting_structure": "a measured one from the Crystallography Open Database"}, "ground_state": {"method": "r²SCAN+U", "program": "dft", "energy_above_hull_meV_per_atom": 0, "magnetic_order": "antiferromagnetic", "kind_of_order_is_decided_in_this_method": false}, "notes_on_the_results": {"notes": ["It was stopped before it finished.", "The remaining notes are on the crystal's structure and ground state.", "The magnetic order is undecided, since the lowest states are too close to rank with confidence.", "In its magnetic order, a distortion strains the crystal by up to 0.3% and shifts atoms by up to 0.02 Å, which is averaged out in the structure that is given."]}, "run_times": {"this_calculation": ["r²SCAN+U finite-difference Γ-point phonons with their ground state, unfinished (52 atoms, 48 k-points, spin-polarised): 6.1 h on 16 vCPUs (AMD EPYC)."]}}